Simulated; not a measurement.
{"formula": "BaGa2HfCl8", "space_group": "P2/m", "property": "effective masses", "method": {"name": "r²SCAN+rVV10 without spin–orbit coupling or phonons, as the bare bands' conductivity masses, averaged over each edge's carriers at 300 K", "program": "The DFT code and BoltzTraP2 26.3.1", "known_error": "In our tests against HSE06 with spin–orbit coupling, r²SCAN's mean masses were 8% off for the electrons of 12 semiconductors and 13% off for the holes of nine, which were mostly too light."}, "notes": ["A carrier's mass is the harmonic mean over directions.", "The distance to the next band is the least at one k-point, among the states within 0.1 eV of the edge.", "Coordinates of k are in the reciprocal axes of the conventional cell.", "The remaining notes are on the crystal's structure and ground state.", "The gap of a halide in r²SCAN+rVV10 is typically 25 to 35% too narrow, by our tests."], "caution": "The crystal's structure or ground state is in some doubt; see the notes after the results.", "values": {"electron_mass_mₑ": 2.3, "electron_masses_by_direction_mₑ": {"along b": 1.6, "at 2° from [101]": 2.4, "at 15° from [10−1]": 4.1}, "electron_mass_within_layers_mₑ": 1.9, "electron_density_of_states_mass_mₑ": 2.2, "effective_density_of_conduction_states_at_300_K_per_cm3": 8.2e+19, "conduction_bottom_at": "zone-boundary point k = (0.5, 0, 0)", "distance_to_the_next_conduction_band_eV": 0.06, "hole_mass_mₑ": 1.2, "hole_masses_by_direction_mₑ": {"at 15° from the normal to the ab plane": 0.86, "along b": 1.1, "at 15° from a": 3.3}, "hole_mass_within_layers_mₑ": 0.97, "hole_density_of_states_mass_mₑ": 1.4, "effective_density_of_valence_states_at_300_K_per_cm3": 4.2e+19, "valence_top_at": "zone-boundary point k = (0, 0.5, 0.5)", "distance_to_the_next_valence_band_eV": 0.48}, "structure": {"cell": {"a": 5.84, "b": 8.759, "c": 7.262, "beta": 109.86}, "sites": [["Ba", "1a", 0, 0, 0], ["Ga", "2l", 0.5, 0.2443, 0.5], ["Hf", "1b", 0, 0.5, 0], ["Cl", "2m", 0.5363, 0, 0.2622], ["Cl", "2n", 0.4257, 0.5, 0.1968], ["Cl", "4o", 0.0523, 0.2972, 0.7788]], "relaxed_in": "r²SCAN+rVV10", "starting_structure": "a calculated one from the Alexandria database"}, "ground_state": {"method": "r²SCAN+rVV10", "program": "dft", "energy_above_hull_meV_per_atom": 124, "magnetic_order": "none"}, "notes_on_the_results": {"notes": ["The remaining notes are on the crystal's structure and ground state.", "The crystal's relaxation moved far from the starting structure."]}, "run_times": {"this_property": ["r²SCAN+rVV10 single point with band energies, 5 runs (12 atoms, 36 k-points): from 11 s (bands at 52 k-points) to 25 s (bands at 320 k-points) on 16 vCPUs (Intel Xeon), summing to 98 s.", "BoltzTraP2, band interpolation and Boltzmann transport (12 atoms, 5 bands, 556 irreducible k-points): 5 s on 4 vCPUs (AMD EPYC).", "Together these used 26 vCPU-minutes."]}}